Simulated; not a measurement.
{"formula": "PdC8O2N2H10I2", "space_group": "P-1", "property": "effective masses", "method": {"name": "r²SCAN+rVV10 without spin–orbit coupling or phonons, as the bare bands' conductivity masses, averaged over each edge's carriers at 300 K", "program": "The DFT code and BoltzTraP2 26.3.1", "known_error": "We have no test on crystals of molecules or on the edges of a gap that may lie between d levels, whose masses depend strongly on the functional, and whose real carriers often hop as small polarons."}, "notes": ["A carrier's mass is the harmonic mean over directions.", "The distance to the next band is the least at one k-point, among the states within 0.1 eV of the edge.", "Spin–orbit coupling on its heavy atoms can change the masses markedly.", "Values are capped at 50 mₑ. A heavier mass is only rough, and the interpolation's noise can make it far too light.", "Coordinates of k are in the reciprocal axes of the conventional cell.", "The remaining notes are on the crystal's structure and ground state.", "In a crystal of molecules, the gap in r²SCAN+rVV10 was typically 35 to 45% narrower than by G₀W₀ in our tests.", "With spin–orbit coupling a gap in r²SCAN+rVV10 is usually too narrow, so it needn't be nearer the real one than the gap without."], "values": {"electron_mass_mₑ": 2.1, "electron_masses_by_direction_mₑ": {"at 2° from [01−1]": 0.77, "at 8° from [011]": 9.7, "at 4° from the normal to the bc plane": "over 50"}, "electron_density_of_states_mass_mₑ": 6.1, "effective_density_of_conduction_states_at_300_K_per_cm3": 3.8e+20, "conduction_bottom_at": "zone-boundary point k = (0.5, 0, 0)", "distance_to_the_next_conduction_band_eV": 1.0, "hole_mass_mₑ": 2.6, "hole_masses_by_direction_mₑ": {"at 8° from [01−1]": 1.5, "at 13° from [011]": 2.4, "at 4° from the normal to the bc plane": 22}, "hole_density_of_states_mass_mₑ": 3.1, "effective_density_of_valence_states_at_300_K_per_cm3": 1.4e+20, "valence_top_at": "zone-boundary point k = (0.5, 0.5, 0)", "distance_to_the_next_valence_band_eV": 0.23}, "structure": {"cell": {"a": 5.995, "b": 7.329, "c": 7.968, "alpha": 70.52, "beta": 75.99, "gamma": 78.93}, "sites": [["N", "2i", 0.4091, 0.805, 0.7839], ["H", "2i", 0.2386, 0.7906, 0.4319], ["H", "2i", 0.3372, 0.094, 0.1398], ["H", "2i", 0.3142, 0.3505, 0.0918], ["H", "2i", 0.3572, 0.3131, 0.4196], ["H", "2i", 0.4626, 0.7699, 0.0413], ["Pd", "1a", 0, 0, 0], ["C", "2i", 0.189, 0.8853, 0.8054], ["C", "2i", 0.2822, 0.8046, 0.5501], ["C", "2i", 0.4353, 0.2187, 0.094], ["C", "2i", 0.4718, 0.7541, 0.6242], ["O", "2i", 0.1084, 0.8855, 0.6619], ["I", "2i", 0.0357, 0.349, 0.7678]], "relaxed_in": "r²SCAN+rVV10", "starting_structure": "a measured one from the Crystallography Open Database"}, "ground_state": {"method": "r²SCAN+rVV10", "program": "dft", "energy_above_hull_meV_per_atom": 296, "magnetic_order": "none"}, "notes_on_the_results": {"notes": ["Electrons, whose edge lies at the zone-boundary point k = (0.5, 0, 0): 0.77 mₑ at 2° from [01−1], 9.66 at 8° from [011] and 63 at 4° from the normal to the bc plane, with a harmonic mean of 2.13. Their density-of-states mass, with all bands and valleys, is 6.09 mₑ. At the edge's own wavevector, the next band lies 1.12 eV higher. Among the states within 0.1 eV of the edge, that vertical distance falls to about 1.00 eV.", "The remaining notes are on the crystal's structure and ground state.", "Its volume ends 7% smaller than in the measured structure from which it began. The calculation leaves out thermal and zero-point expansion."]}, "run_times": {"this_property": ["r²SCAN+rVV10 single point with band energies, 6 runs (25 atoms, 36 k-points): from 5 s (bands at 1 k-point) to 19 s (bands at 320 k-points) on 16 vCPUs (AMD EPYC), summing to 77 s.", "BoltzTraP2, band interpolation and Boltzmann transport (25 atoms, 4 bands, 601 irreducible k-points): 7 s on 4 vCPUs (AMD EPYC).", "Together these used 21 vCPU-minutes."]}}